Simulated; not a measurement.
{"formula": "Cu3Au2Al", "space_group": "Cmmm", "property": "Mössbauer parameters", "of": {"nucleus": "197Au"}, "method": {"name": "r²SCAN", "program": "dft", "known_error": "Those of linear gold(I) were 11 to 38% too small, and those of square-planar gold(III) up to 1.9 mm/s off, most of all where the measured one is near zero."}, "notes": ["Spin–orbit coupling is left out, which can move the gradients at and beside Au. In our tests it moved some heavy elements' by next to nothing, and Bi's in Bi₂Se₃ by over half.", "The line was fitted to shifts from −1.47 to +2.45 mm/s, so one outside that range may be further off."], "caution": "Some of these results are doubtful; see the notes after them.", "values": {"sites": {"Au1": {"isomer_shift_mm_per_s": null, "quadrupole_splitting_mm_per_s": 1.12, "Vzz_1e21_V_per_m2": 9.93, "asymmetry": 0.63, "Vzz_axis": "along c"}, "Au2": {"isomer_shift_mm_per_s": null, "quadrupole_splitting_mm_per_s": -0.16}, "Au3": {"isomer_shift_mm_per_s": null, "quadrupole_splitting_mm_per_s": 0.73, "Vzz_1e21_V_per_m2": 6.51, "asymmetry": 0.61, "Vzz_axis": "along c"}}}, "structure": {"cell": {"a": 3.993, "b": 12.014, "c": 7.018}, "sites": [["Cu", "4k", 0, 0, 0.2526], ["Cu", "8n", 0, 0.3257, 0.2654], ["Au", "2b", 0.5, 0, 0], ["Au", "2c", 0.5, 0, 0.5], ["Au", "4i", 0, 0.166, 0], ["Al", "4j", 0, 0.1607, 0.5]], "relaxed_in": "r²SCAN", "starting_structure": "a calculated one from the Alexandria database"}, "ground_state": {"method": "r²SCAN", "program": "dft", "energy_above_hull_meV_per_atom": 52, "magnetic_order": "none"}, "notes_on_the_results": {"notes": ["The parameters are for atoms at rest. Velocities are for the γ ray of 77.3 keV. The splitting has the sign of eQVzz, for the ground level's tabulated quadrupole moment Q of +547 mb (Stone, IAEA, INDC(NDS)-0833, 2021). A site's number counts its element's sites in the structure's order.", "At Au1 the isomer shift comes out as +1.18 mm/s.", "At Au2 the isomer shift comes out as +2.59 mm/s.", "At Au2, a coarser mesh of k-points changes the quadrupole splitting by 0.08 mm/s.", "So its gradient, in 10²¹ V/m², isn't given as a value: Vzz = −1.54 along b and η = 0.12.", "At Au3 the isomer shift comes out as +1.38 mm/s.", "At Au3, a coarser mesh of k-points changes the quadrupole splitting by 0.06 mm/s.", "By Löwdin's projections in the DFT code, Au1's d orbitals hold 9.76 electrons, and dxy + dx²−y² − (dxz + dyz)/2 − dz² is −0.01, with z along the axis of Vzz; Au2's d orbitals hold 9.66 electrons, and dxy + dx²−y² − (dxz + dyz)/2 − dz² is +0.03, with z along the axis of Vzz; Au3's d orbitals hold 9.74 electrons, and dxy + dx²−y² − (dxz + dyz)/2 − dz² is 0.00, with z along the axis of Vzz. These counts move charge from anions to cations, so they compare only between sites with like neighbours, and to about 0.03 electron. A positive imbalance makes Vzz more positive, but uneven p orbitals, which aren't counted, often outweigh it.", "The isomer shift is against a source in Pt, from the density at the nucleus by a straight line that is fitted to the measured shifts of 12 sites. It misses those by nearly a fifth of their range, so the shift isn't given as a value.", "The remaining notes are on the crystal's structure and ground state.", "The crystal's relaxation began in space group C2/m with 12 atoms in the primitive cell, and ended within 0.03 Å of the higher symmetry of space group Cmmm."]}, "run_times": {"this_property": ["r²SCAN single point with electric field gradients (12 atoms, 1,120 k-points): 53 s on 4 vCPUs (Intel Xeon).", "r²SCAN single point with electric field gradients on a coarser k-mesh as a check (12 atoms, 540 k-points): 53 s on 4 vCPUs (Intel Xeon).", "r²SCAN single point (12 atoms, 540 k-points): 19 s on 16 vCPUs (Intel Xeon).", "Together these used 12 vCPU-minutes."]}}